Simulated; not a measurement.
{"material": "amorphous Al₂Mg₂O₅ on monolayer MoSe₂", "family": "amorphous insulators on monolayer channels", "design": {"channel": "MoSe2", "host": "Mg", "guest": "Al", "share": 0.5, "nitrogen": 0}, "what": "one periodic stack of amorphous Al₂Mg₂O₅ and monolayer MoSe₂, with two interfaces", "formula": "Al34Mg34Mo12H8O89Se24", "method": "A stack is periodic, with one perfect trigonal prismatic sheet of 12 formula units between the two faces of a film of the insulator. The film was melted and quenched alone by the learned potential PET-MAD, with every mass set to 25 u, and four hydrogens on each face, which extra anions balance (two H₂O in an oxide). Restraints kept it within 21 Å, the anions apart, and each hydrogen on an anion near its face. That potential, with D3's dispersion, laid the sheet on the film and set the stack's height. Then r²SCAN+rVV10 relaxed its atoms for up to about eight steps at Γ, and r²SCAN at one other k-point lined up the sheet and the film's middle by the potentials at their atoms. The insulator's edges are medians over 6 cells of the glass alone, which PET-MAD quenched and r²SCAN relaxed. They are from PBE0 with 1/ε∞ of exact exchange, in one snapshot of PET-MAD's zero-point and 300 K vibrations. The sheet is cut from the 2H crystal, as r²SCAN+rVV10 relaxes that. Its edges are the free sheet's in HSE06, each moved as spin–orbit coupling moves r²SCAN's. The code is our DFT code, but for the crystal, the spin–orbit shifts and the glass's ε∞, which are VASP's.", "check_against_measurements": {"summary": "This method failed its check, against 20 barriers for holes by photoemission on MoS₂ and WS₂ of one or more layers. A change of insulator was 1.31 eV off (root mean square), where 0.5 was allowed and predicting no change gives 1.28. The values were 1.0 eV off, and the worst, one each of TiO₂ and ZnO, 2.5 eV. Three changes of channel on silica were 0.95 eV off, against 0.57. Six conduction edges by internal photoemission were from 0.4 eV too low to 1.4 eV too high. These figures are from before hydrogen was tethered to the anions in the melt. The channel's gap, which the barrier for electrons subtracts, is unchecked, as are the density, the permittivity and the bonds.", "properties": {}}, "caveats": ["The barriers rest on the dipoles of the film's faces, which the potential and the assumed amount of hydrogen set, and the standard errors leave that out. The potential feels no long-range field, and nothing keeps a film unpolarised. So a stack's barriers are for the film's middle, between faces whose own can differ by 2 eV. An insulator that is grown on a sheet may meet it quite differently, and its screening of the sheet's gap isn't included.", "A stack has a gap if r²SCAN gives it over 0.3 eV at its one k-point. The others are averaged in, and the mean is unsound if they are the majority.", "By our own rule, a cell is partly crystallised if its cations' strongest Bragg peak is over half a perfect crystal's. Glassy ones have 0.15 to 0.4 of it, and some lie between.", "The hybrid's gaps of these glasses can miss those of real films by about 2 eV either way. Silica's is 9.9 eV against a measured 8.9 (Afanas'ev and Stesmans, 2000).", "The quick quench leaves defects in some films, such as molecules of water, or silicon with under four anions."], "this_stack": {"electron_barrier_ev": 2.036, "hole_barrier_ev": 2.757, "r2scan_gap_at_one_k_point_ev": 1.994}, "mean_of_all_stacks": {"electron_barrier_ev": 2.383, "hole_barrier_ev": 2.412, "percent_with_a_gap": 100.0}, "partly_crystallised": false, "strongest_bragg_peak_of_the_cations": 0.174, "closest_pair_across_without_hydrogen": {"atoms": "Se–O", "angstrom": 3.01}, "hydrogens_on_no_anion": 0, "oxygens_with_two_or_more_hydrogens": 0, "quench_ps": 14.1, "structure_from_learned_potential": {"lattice_angstrom": [[11.46, 0.0, 0.0], [-5.73, 9.924, 0.0], [0.0, 0.0, 26.066]], "sites_fractional": [["Mo", 0.1786, 0.6832, 0.0597], ["Se", 0.8441, 0.3504, 0.9957], ["Se", 0.8465, 0.3508, 0.1227], ["Mo", 0.3448, 0.0167, 0.0607], ["Se", 0.0126, 0.6844, 0.9963], ["Se", 0.0124, 0.6836, 0.1232], ["Mo", 0.1794, 0.1842, 0.0593], ["Se", 0.8465, 0.85, 0.9961], ["Se", 0.8468, 0.8524, 0.1237], ["Mo", 0.3463, 0.5172, 0.0604], ["Se", 0.0128, 0.183, 0.9952], ["Se", 0.0116, 0.1862, 0.1213], ["Mo", 0.5128, 0.8505, 0.0605], ["Se", 0.1808, 0.5176, 0.9955], ["Se", 0.1774, 0.5159, 0.1228], ["Mo", 0.5137, 0.3523, 0.0605], ["Se", 0.1795, 0.0169, 0.9966], ["Se", 0.1787, 0.0178, 0.1236], ["Mo", 0.6813, 0.6845, 0.0606], ["Se", 0.3478, 0.3524, 0.9972], ["Se", 0.3458, 0.35, 0.123], ["Mo", 0.8459, 0.0169, 0.0593], ["Se", 0.5144, 0.684, 0.9978], ["Se", 0.5129, 0.6838, 0.124], ["Mo", 0.6787, 0.184, 0.06], ["Se", 0.346, 0.8511, 0.9971], ["Se", 0.3449, 0.8493, 0.1236], ["Mo", 0.8457, 0.5176, 0.0596], ["Se", 0.5094, 0.1838, 0.998], ["Se", 0.5126, 0.184, 0.1239], ["Mo", 0.0124, 0.8506, 0.0601], ["Se", 0.6793, 0.5177, 0.9964], ["Se", 0.6807, 0.518, 0.1241], ["Mo", 0.0121, 0.3509, 0.0583], ["Se", 0.6781, 0.0169, 0.9963], ["Se", 0.6798, 0.0178, 0.1234], ["O", 0.9386, 0.7081, 0.4017], ["Mg", 0.6024, 0.0549, 0.6121], ["O", 0.2536, 0.4017, 0.3382], ["Al", 0.0663, 0.7648, 0.5066], ["Al", 0.1583, 0.5498, 0.5013], ["Al", 0.4368, 0.6467, 0.7378], ["O", 0.9191, 0.0341, 0.657], ["Al", 0.9957, 0.0709, 0.7196], ["O", 0.6764, 0.513, 0.573], ["Al", 0.3279, 0.0991, 0.7701], ["O", 0.7181, 0.1675, 0.7841], ["Al", 0.6134, 0.5607, 0.436], ["O", 0.3927, 0.7142, 0.8888], ["O", 0.2068, 0.8446, 0.5592], ["Mg", 0.5256, 0.2916, 0.3807], ["O", 0.206, 0.9262, 0.7827], ["Mg", 0.9431, 0.4925, 0.8169], ["O", 0.8806, 0.9387, 0.4321], ["O", 0.759, 0.2756, 0.4916], ["Mg", 0.4522, 0.5574, 0.5137], ["O", 0.4422, 0.7399, 0.3869], ["O", 0.1172, 0.6221, 0.8393], ["O", 0.1988, 0.6392, 0.3369], ["O", 0.6121, 0.1996, 0.886], ["Mg", 0.2345, 0.5594, 0.8562], ["O", 0.2184, 0.1481, 0.7994], ["O", 0.9782, 0.9175, 0.7406], ["Al", 0.6048, 0.0727, 0.3519], ["O", 0.081, 0.9019, 0.4686], ["Mg", 0.7599, 0.7709, 0.7204], ["Mg", 0.5851, 0.1026, 0.4848], ["O", 0.3016, 0.1161, 0.5083], ["O", 0.5786, 0.744, 0.6952], ["Mg", 0.5923, 0.3158, 0.8371], ["O", 0.1161, 0.4992, 0.6744], ["O", 0.5314, 0.0965, 0.6733], ["O", 0.5114, 0.4036, 0.3234], ["O", 0.0452, 0.1014, 0.2286], ["Mg", 0.2778, 0.9965, 0.4442], ["O", 0.1598, 0.5722, 0.5702], ["O", 0.9325, 0.8593, 0.2733], ["Mg", 0.1729, 0.179, 0.3715], ["Al", 0.5239, 0.7316, 0.6299], ["Mg", 0.788, 0.3032, 0.4191], ["Mg", 0.9315, 0.44, 0.7063], ["O", 0.6487, 0.708, 0.2866], ["Al", 0.2851, 0.2966, 0.84], ["O", 0.8564, 0.2332, 0.6894], ["O", 0.1749, 0.7851, 0.6718], ["Mg", 0.2779, 0.0145, 0.3418], ["O", 0.6611, 0.6515, 0.379], ["O", 0.5917, 0.1625, 0.4058], ["Mg", 0.3484, 0.5315, 0.396], ["Al", 0.3004, 0.309, 0.695], ["Al", 0.7959, 0.0334, 0.4364], ["O", 0.7641, 0.4679, 0.8151], ["Al", 0.4392, 0.1693, 0.6532], ["O", 0.5251, 0.1074, 0.5588], ["O", 0.6482, 0.6534, 0.4925], ["Al", 0.1368, 0.4641, 0.3423], ["O", 0.0397, 0.3754, 0.5008], ["Al", 0.5473, 0.7678, 0.858], ["O", 0.9765, 0.6301, 0.7451], ["Al", 0.3393, 0.7968, 0.354], ["Al", 0.8662, 0.2126, 0.7563], ["O", 0.5335, 0.337, 0.6356], ["O", 0.2274, 0.4068, 0.8241], ["Mg", 0.7325, 0.4708, 0.6436], ["O", 0.0177, 0.1421, 0.3214], ["Al", 0.5714, 0.5636, 0.8193], ["Al", 0.9461, 0.9421, 0.6062], ["Mg", 0.6245, 0.2067, 0.7327], ["Mg", 0.8433, 0.9918, 0.8352], ["O", 0.9406, 0.5554, 0.6431], ["Al", 0.0515, 0.301, 0.4439], ["O", 0.3539, 0.4728, 0.7216], ["O", 0.3508, 0.6793, 0.6384], ["Mg", 0.6295, 0.7983, 0.3556], ["O", 0.8014, 0.6468, 0.6871], ["O", 0.4987, 0.5929, 0.5927], ["O", 0.244, 0.133, 0.2958], ["O", 0.004, 0.3687, 0.2991], ["O", 0.0844, 0.9717, 0.3599], ["O", 0.3899, 0.9426, 0.4854], ["O", 0.4467, 0.9567, 0.3255], ["O", 0.8991, 0.6635, 0.5258], ["Mg", 0.3432, 0.3314, 0.2889], ["O", 0.8962, 0.2099, 0.4101], ["O", 0.7284, 0.2116, 0.3177], ["O", 0.3503, 0.1846, 0.7089], ["Al", 0.3574, 0.0211, 0.541], ["O", 0.304, 0.689, 0.7435], ["O", 0.2472, 0.8564, 0.3893], ["Mg", 0.8515, 0.4024, 0.3084], ["Mg", 0.5954, 0.0711, 0.8354], ["O", 0.3093, 0.3377, 0.6285], ["O", 0.263, 0.3792, 0.2319], ["O", 0.0126, 0.8471, 0.635], ["O", 0.2365, 0.2227, 0.9001], ["Al", 0.7572, 0.6768, 0.5442], ["Al", 0.0762, 0.9656, 0.8001], ["O", 0.3014, 0.062, 0.6122], ["O", 0.3915, 0.3694, 0.5363], ["O", 0.4878, 0.1503, 0.7924], ["Mg", 0.0829, 0.2725, 0.2614], ["O", 0.6932, 0.6302, 0.7729], ["Mg", 0.162, 0.4033, 0.7534], ["O", 0.0402, 0.3194, 0.6049], ["Mg", 0.2333, 0.4606, 0.6215], ["Al", 0.0144, 0.4711, 0.6083], ["O", 0.6279, 0.6722, 0.8766], ["O", 0.3391, 0.1651, 0.4003], ["Mg", 0.088, 0.661, 0.3986], ["O", 0.7958, 0.8335, 0.5728], ["Al", 0.0574, 0.0261, 0.2918], ["Mg", 0.3349, 0.2746, 0.4671], ["O", 0.8659, 0.3805, 0.5739], ["O", 0.902, 0.0862, 0.7699], ["O", 0.4372, 0.4675, 0.4406], ["O", 0.1515, 0.4634, 0.4132], ["Al", 0.491, 0.4315, 0.5933], ["Al", 0.909, 0.1812, 0.6355], ["Mg", 0.8715, 0.1687, 0.3359], ["O", 0.7044, 0.9924, 0.3685], ["O", 0.9132, 0.4688, 0.3816], ["O", 0.6391, 0.9554, 0.4729], ["O", 0.654, 0.936, 0.8507], ["O", 0.8858, 0.1119, 0.4993], ["O", 0.4687, 0.3932, 0.833], ["O", 0.4879, 0.6596, 0.8034], ["O", 0.9726, 0.9423, 0.8505], ["Al", 0.8205, 0.5528, 0.3815], ["Mg", 0.3371, 0.7475, 0.5664], ["O", 0.1424, 0.2146, 0.4456], ["O", 0.7862, 0.1167, 0.5866], ["O", 0.7368, 0.3983, 0.7143], ["O", 0.1095, 0.658, 0.4741], ["O", 0.9838, 0.3807, 0.7712], ["O", 0.1302, 0.2357, 0.7136], ["Mg", 0.1662, 0.7394, 0.7811], ["O", 0.55, 0.8646, 0.588], ["Al", 0.782, 0.5457, 0.7524], ["Al", 0.645, 0.5667, 0.318], ["O", 0.7789, 0.5324, 0.3158], ["Mg", 0.7805, 0.4451, 0.5283], ["O", 0.0627, 0.0574, 0.5649], ["Al", 0.9813, 0.8738, 0.41], ["Al", 0.9771, 0.7028, 0.6794], ["Mg", 0.4494, 0.8192, 0.4583], ["Al", 0.1786, 0.8913, 0.6213], ["O", 0.6801, 0.4515, 0.4236], ["Al", 0.2338, 0.6711, 0.6822], ["Mg", 0.7215, 0.95, 0.5416], ["Mg", 0.2501, 0.1936, 0.571], ["Mg", 0.0236, 0.0486, 0.4913], ["Al", 0.8772, 0.2541, 0.534], ["O", 0.3444, 0.6474, 0.5001], ["H", 0.9242, 0.8576, 0.2365], ["H", 0.3008, 0.4717, 0.2221], ["H", 0.7421, 0.7672, 0.275], ["H", 0.1026, 0.1058, 0.201], ["H", 0.6426, 0.2142, 0.9207], ["H", 0.3807, 0.7587, 0.9182], ["H", 0.7042, 0.6954, 0.8984], ["H", 0.1614, 0.1318, 0.8984]]}, "structure_after_r2scan": {"lattice_angstrom": [[11.46, 0.0, 0.0], [-5.73, 9.924, 0.0], [0.0, 0.0, 26.066]], "sites_fractional": [["Mo", 0.228, 0.7567, 0.0635], ["Se", 0.8941, 0.4229, 0.9993], ["Se", 0.8947, 0.4231, 0.1271], ["Mo", 0.3951, 0.0894, 0.0636], ["Se", 0.0618, 0.7571, 0.9996], ["Se", 0.0615, 0.7562, 0.1275], ["Mo", 0.229, 0.2577, 0.0631], ["Se", 0.896, 0.9237, 0.9992], ["Se", 0.8933, 0.9223, 0.127], ["Mo", 0.3955, 0.5898, 0.0628], ["Se", 0.0618, 0.2563, 0.9992], ["Se", 0.0611, 0.257, 0.1265], ["Mo", 0.5617, 0.9234, 0.0633], ["Se", 0.2268, 0.589, 0.9998], ["Se", 0.2282, 0.5891, 0.1268], ["Mo", 0.5621, 0.4247, 0.0629], ["Se", 0.2281, 0.0888, 0.0005], ["Se", 0.2291, 0.0907, 0.1269], ["Mo", 0.7289, 0.7568, 0.0628], ["Se", 0.395, 0.4235, 0.9987], ["Se", 0.3967, 0.4244, 0.1263], ["Mo", 0.8949, 0.0897, 0.0632], ["Se", 0.5626, 0.7575, 0.9994], ["Se", 0.562, 0.7564, 0.1268], ["Mo", 0.7281, 0.2567, 0.0634], ["Se", 0.3947, 0.923, 0.9995], ["Se", 0.3952, 0.9228, 0.1273], ["Mo", 0.8954, 0.5901, 0.0633], ["Se", 0.5603, 0.2571, 0.0004], ["Se", 0.5617, 0.2576, 0.1272], ["Mo", 0.061, 0.9226, 0.0638], ["Se", 0.7295, 0.5903, 0.9991], ["Se", 0.7286, 0.5907, 0.1269], ["Mo", 0.0604, 0.4225, 0.063], ["Se", 0.7284, 0.0901, 0.9995], ["Se", 0.7285, 0.09, 0.1272], ["O", 0.9257, 0.6901, 0.4007], ["Mg", 0.5919, 0.039, 0.6123], ["O", 0.2431, 0.3879, 0.3334], ["Al", 0.0544, 0.7485, 0.5059], ["Al", 0.1465, 0.5346, 0.5028], ["Al", 0.4278, 0.6316, 0.7375], ["O", 0.9085, 0.018, 0.6561], ["Al", 0.9866, 0.0556, 0.7184], ["O", 0.6647, 0.4962, 0.5731], ["Al", 0.3153, 0.0832, 0.772], ["O", 0.7059, 0.1487, 0.7838], ["Al", 0.5997, 0.5432, 0.435], ["O", 0.3865, 0.6952, 0.8886], ["O", 0.1941, 0.8291, 0.5582], ["Mg", 0.5128, 0.2737, 0.3794], ["O", 0.1936, 0.9103, 0.7842], ["Mg", 0.9321, 0.4747, 0.8185], ["O", 0.8683, 0.9214, 0.4305], ["O", 0.7457, 0.2582, 0.4906], ["Mg", 0.4389, 0.5388, 0.5133], ["O", 0.4281, 0.7224, 0.3855], ["O", 0.1073, 0.607, 0.8394], ["O", 0.1868, 0.624, 0.3342], ["O", 0.5995, 0.1811, 0.8865], ["Mg", 0.2321, 0.5503, 0.8505], ["O", 0.2069, 0.1308, 0.8037], ["O", 0.9713, 0.9043, 0.7399], ["Al", 0.5924, 0.0561, 0.3499], ["O", 0.0689, 0.8845, 0.4672], ["Mg", 0.7523, 0.7567, 0.7196], ["Mg", 0.572, 0.0844, 0.4836], ["O", 0.2893, 0.0988, 0.5074], ["O", 0.57, 0.7293, 0.6953], ["Mg", 0.5823, 0.3003, 0.8376], ["O", 0.1078, 0.4833, 0.6768], ["O", 0.52, 0.0803, 0.6736], ["O", 0.4996, 0.385, 0.3219], ["O", 0.0393, 0.0884, 0.2262], ["Mg", 0.2654, 0.98, 0.4429], ["O", 0.1502, 0.5573, 0.5711], ["O", 0.919, 0.8456, 0.2702], ["Mg", 0.1603, 0.1604, 0.3708], ["Al", 0.5143, 0.7152, 0.6299], ["Mg", 0.7752, 0.286, 0.418], ["Mg", 0.9202, 0.4246, 0.7068], ["O", 0.6339, 0.6892, 0.2845], ["Al", 0.2772, 0.288, 0.839], ["O", 0.8461, 0.2183, 0.6884], ["O", 0.1628, 0.7674, 0.6709], ["Mg", 0.2656, 0.996, 0.3402], ["O", 0.6425, 0.6327, 0.3775], ["O", 0.5798, 0.1457, 0.4039], ["Mg", 0.3371, 0.5131, 0.393], ["Al", 0.2916, 0.2936, 0.6952], ["Al", 0.7836, 0.016, 0.4352], ["O", 0.7542, 0.4532, 0.816], ["Al", 0.4264, 0.1519, 0.6539], ["O", 0.512, 0.0858, 0.5582], ["O", 0.6355, 0.6344, 0.492], ["Al", 0.1258, 0.4495, 0.3394], ["O", 0.0302, 0.3596, 0.4994], ["Al", 0.5421, 0.7526, 0.8583], ["O", 0.9657, 0.6146, 0.7448], ["Al", 0.3265, 0.7805, 0.3524], ["Al", 0.8537, 0.1959, 0.7552], ["O", 0.5226, 0.3194, 0.6359], ["O", 0.217, 0.3936, 0.82], ["Mg", 0.7203, 0.4544, 0.6443], ["O", 0.0064, 0.1261, 0.3202], ["Al", 0.5655, 0.5505, 0.8189], ["Al", 0.9336, 0.9243, 0.6054], ["Mg", 0.6114, 0.1904, 0.7332], ["Mg", 0.8313, 0.9788, 0.8331], ["O", 0.9289, 0.5354, 0.6433], ["Al", 0.0409, 0.2866, 0.4417], ["O", 0.3454, 0.459, 0.7199], ["O", 0.3419, 0.665, 0.6392], ["Mg", 0.6153, 0.7815, 0.3539], ["O", 0.7912, 0.6303, 0.6868], ["O", 0.4842, 0.5739, 0.5933], ["O", 0.2317, 0.1145, 0.2939], ["O", 0.9924, 0.353, 0.2967], ["O", 0.0711, 0.9534, 0.3582], ["O", 0.3767, 0.9254, 0.4838], ["O", 0.4334, 0.9402, 0.3239], ["O", 0.8879, 0.6476, 0.5257], ["Mg", 0.3329, 0.3124, 0.2869], ["O", 0.8837, 0.1928, 0.4091], ["O", 0.7163, 0.1941, 0.3155], ["O", 0.341, 0.1697, 0.7107], ["Al", 0.345, 0.0031, 0.5397], ["O", 0.2949, 0.6743, 0.7444], ["O", 0.2343, 0.8385, 0.3884], ["Mg", 0.8386, 0.3857, 0.3062], ["Mg", 0.5821, 0.0535, 0.8351], ["O", 0.2988, 0.3186, 0.6286], ["O", 0.2537, 0.3584, 0.2282], ["O", 0.0001, 0.8293, 0.6343], ["O", 0.2422, 0.2415, 0.9031], ["Al", 0.7452, 0.6593, 0.5436], ["Al", 0.0624, 0.9482, 0.8009], ["O", 0.2893, 0.0452, 0.6128], ["O", 0.3799, 0.3517, 0.536], ["O", 0.4754, 0.1332, 0.7939], ["Mg", 0.0748, 0.2582, 0.261], ["O", 0.6883, 0.6194, 0.7732], ["Mg", 0.1491, 0.3899, 0.7496], ["O", 0.0332, 0.305, 0.6063], ["Mg", 0.2263, 0.4449, 0.6222], ["Al", 0.0042, 0.4527, 0.6085], ["O", 0.6265, 0.6599, 0.8764], ["O", 0.3262, 0.1479, 0.3989], ["Mg", 0.0762, 0.6428, 0.3976], ["O", 0.7823, 0.8154, 0.5726], ["Al", 0.0455, 0.0094, 0.2907], ["Mg", 0.3219, 0.2573, 0.4664], ["O", 0.8587, 0.3648, 0.5723], ["O", 0.8911, 0.0705, 0.7682], ["O", 0.4231, 0.4499, 0.4397], ["O", 0.1391, 0.4448, 0.4093], ["Al", 0.4789, 0.4131, 0.5934], ["Al", 0.8988, 0.1654, 0.6346], ["Mg", 0.8593, 0.1521, 0.3346], ["O", 0.6919, 0.9757, 0.3671], ["O", 0.9003, 0.4503, 0.38], ["O", 0.626, 0.9374, 0.4714], ["O", 0.6442, 0.9215, 0.8515], ["O", 0.8722, 0.0938, 0.4984], ["O", 0.4605, 0.3803, 0.8313], ["O", 0.4796, 0.6449, 0.8034], ["O", 0.9487, 0.9144, 0.849], ["Al", 0.8087, 0.535, 0.3803], ["Mg", 0.3294, 0.7317, 0.5668], ["O", 0.13, 0.1984, 0.4444], ["O", 0.7761, 0.1018, 0.5857], ["O", 0.7248, 0.3823, 0.7156], ["O", 0.0965, 0.64, 0.4738], ["O", 0.9704, 0.3631, 0.7715], ["O", 0.1218, 0.2195, 0.7136], ["Mg", 0.1524, 0.7241, 0.7814], ["O", 0.54, 0.8476, 0.5877], ["Al", 0.7733, 0.5315, 0.7529], ["Al", 0.6317, 0.5493, 0.3168], ["O", 0.7669, 0.517, 0.3146], ["Mg", 0.7702, 0.4289, 0.5284], ["O", 0.0501, 0.0389, 0.5638], ["Al", 0.9689, 0.856, 0.4087], ["Al", 0.966, 0.6851, 0.6783], ["Mg", 0.4354, 0.8012, 0.457], ["Al", 0.1662, 0.8747, 0.6206], ["O", 0.6666, 0.4345, 0.4217], ["Al", 0.2245, 0.6561, 0.6827], ["Mg", 0.7093, 0.9335, 0.5406], ["Mg", 0.2378, 0.1754, 0.5706], ["Mg", 0.0106, 0.0316, 0.4902], ["Al", 0.8649, 0.2368, 0.5322], ["O", 0.3321, 0.6307, 0.5], ["H", 0.9109, 0.8502, 0.2336], ["H", 0.2933, 0.4541, 0.2238], ["H", 0.7267, 0.7491, 0.2725], ["H", 0.1162, 0.1089, 0.2051], ["H", 0.6405, 0.1982, 0.9196], ["H", 0.3714, 0.739, 0.9172], ["H", 0.7213, 0.7026, 0.885], ["H", 0.1735, 0.1489, 0.9074]]}, "definitions": "The barrier for holes is the channel's valence edge less the insulator's, and that for electrons is the insulator's conduction edge less the channel's. By our own rule, the glass's valence edge passes over one filled level for every 20 anions, which in oxides usually puts it 0.2 to 0.7 eV under the highest, and with nitrogen can put it further. Its conduction edge passes over up to as many empty levels that are spread over fewer than ten atoms.", "run_times": ["r²SCAN and HSE06 on the channel in our DFT code, 2 runs (3 to 12 atoms): 10 to 58 s each on 16 vCPUs (AMD EPYC).", "melt, quench and vibrations of the glass with PET-MAD, 6 runs (126 atoms): 1,269 to 2,663 s each on 4 vCPUs (AMD EPYC, Intel Xeon).", "r²SCAN relaxation of the glass in our DFT code, 6 runs (126 atoms): 90 to 244 s each on 16 vCPUs (AMD EPYC, Intel Xeon).", "levels of the glass in our DFT code, once with HSE06 and twice with dielectric-dependent PBE0, 6 runs (126 atoms): 185 to 324 s each on 16 vCPUs (AMD EPYC).", "melt and quench of the film with PET-MAD, 16 runs (165 atoms): 1,434 to 2,857 s each on 4 vCPUs (AMD EPYC, Intel Xeon).", "relaxation of the sheet on the film with PET-MAD and D3, 16 runs (201 atoms): 438 to 733 s each on 4 vCPUs (AMD EPYC, Intel Xeon).", "r²SCAN+rVV10 relaxation of the stack in our DFT code, 16 runs (201 atoms): 74 to 218 s each on 16 vCPUs (AMD EPYC, Intel Xeon)."]}